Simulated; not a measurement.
{"formula": "Mn2FeNi", "space_group": "I-4m2", "property": "electric field gradients and quadrupole couplings", "method": {"name": "r²SCAN", "program": "our DFT code", "known_error": "In our tests on 74 crystals, none a known magnet or with a U, 83 quadrupole couplings lay typically 10% from the measured ones, but small ones can be far off, and in four salts with nearly degenerate d orbitals Fe's Mössbauer splittings were mostly 1.6 to 3 times too large."}, "notes": ["The gradients are for atoms at rest. Vzz is the tensor's principal value of largest size. A coupling is the size of eQVzz/h, for the isotope's tabulated quadrupole moment Q (Stone, IAEA, INDC(NDS)-0833, 2021). A site's number counts its element's sites in the structure's order.", "The gradient at Ni is less sure than the known error says. In our repeats of gradients over 0.3 × 10²¹ V/m² that passed our other checks, our DFT code's and VASP's sizes differed by over a quarter at 17 of 48 sites of Ni and 12 of 44 of Ir, against 4% of all others.", "The gradients are those of the magnetic state, whose order, uneven filling of the orbitals or slight distortion can give a site a gradient or an asymmetry that the structure's symmetry forbids. Where it makes a site's atoms differ, the largest is given. An NQR line leaves out the hyperfine field of that order, which would split it.", "The remaining notes are on the crystal's structure and ground state.", "r²SCAN puts the magnetic metals Cr, Fe and Co too low in energy beside many of their compounds, so one that has been made can seem unstable, most of all where that element is among its competing phases.", "r²SCAN can give a metal moments that are too large, or that the real one lacks, and can choose the wrong order.", "r²SCAN's large moments on Mn made several metals' volumes over 5% too large in our tests."], "caution": "Some of these results are doubtful; see the notes after them.", "values": {"sites": {"Mn1": {"Vzz_1e21_V_per_m2": 1.39, "asymmetry": 0.0, "Vzz_axis": "along c", "isotope": "55Mn", "quadrupole_coupling_size_MHz": 11.1, "highest_NQR_line_MHz": 3.32}, "Mn2": {"Vzz_1e21_V_per_m2": -1.26, "asymmetry": 0.0, "Vzz_axis": "along c", "isotope": "55Mn", "quadrupole_coupling_size_MHz": 10.1, "highest_NQR_line_MHz": 3.02}, "Fe": {"Vzz_1e21_V_per_m2": 7.95, "asymmetry": 0.0}, "Ni": {"Vzz_1e21_V_per_m2": -2.73, "asymmetry": 0.0, "isotope": "61Ni", "quadrupole_coupling_size_MHz": 10.7, "highest_NQR_line_MHz": 5.35}}}, "structure": {"cell": {"a": 3.615, "c": 7.462}, "sites": [["Mn", "2a", 0, 0, 0], ["Mn", "2c", 0, 0.5, 0.25], ["Fe", "2b", 0, 0, 0.5], ["Ni", "2d", 0, 0.5, 0.75]], "relaxed_in": "r²SCAN", "starting_structure": "a calculated one from the Alexandria database"}, "ground_state": {"method": "r²SCAN", "program": "our DFT code", "energy_above_hull_meV_per_atom": 88, "magnetic_order": "ferrimagnetic"}, "notes_on_the_results": {"notes": ["By Löwdin's projections, Mn1's d orbitals hold 5.74 electrons, and dxy + dx²−y² − (dxz + dyz)/2 − dz² is +0.04, with z along the axis of Vzz; Mn2's d orbitals hold 5.61 electrons, and dxy + dx²−y² − (dxz + dyz)/2 − dz² is −0.06, with z along the axis of Vzz. These counts move charge from anions to cations, so they compare only between sites with like neighbours, and to about 0.03 electron. A positive imbalance makes Vzz more positive, but uneven p orbitals, which aren't counted, often outweigh it.", "At Fe and Ni, a coarser mesh of k-points may change the gradient by up to a quarter, or by 0.04 × 10²¹ V/m² where it is small."]}, "run_times": {"this_property": ["Our DFT code, r²SCAN single point with electric field gradients, 2 runs (4 atoms, spin-polarised): 69 s (8,192 k-points) and 2.8 min (21,296 k-points) on 16 vCPUs (AMD EPYC).", "Our DFT code, r²SCAN single point (4 atoms, 4,500 k-points, spin-polarised): 1.8 min on 4 vCPUs (AMD EPYC).", "Together these used 71 vCPU-minutes."]}}